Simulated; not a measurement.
{"step": "SiF2I* → SiFI* + F*", "face": "C54-TiSi₂(131)", "about": "Part of a network of reactions for the thermal atomic layer deposition of TiSi2 on itself. The slab was cut from the crystal at rev-vdW-DF2's lattice (a = 4.805, b = 8.267, c = 8.541 Å), and is 7.5 Å thick, with its lowest 50% of atoms held and Si and Ti outermost. In rev-vdW-DF2 its surface energy is 10% above that of the lowest face that was tried, (111), at chemical potentials midway between those of the film's equilibria with its two neighbouring solids. In rev-vdW-DF2's tests of this slab with Cl, CO and an adatom, a finer k-mesh than the energies' moved an energy of adsorption by up to 0.01 eV (0.8%), a wider cell (where the site was the same) by 0.008 eV (0.5%), and more held layers by 0.01 eV (0.7%), where the percentages are of those energies' mean size. By rev-vdW-DF2's static energies this ending would take up more Si even at the film's Si-poor limit, so a lone fragment here binds to a face that would probably be partly covered. The film is taken to be this form of the crystal, though it may grow in another, or be amorphous.", "method": "Plane-wave PAW DFT in our DFT code. rev-vdW-DF2 made the structures and vibrations, from starts that learned potentials proposed, and r²SCAN+rVV10, optB88-vdW and RPBE are single points on those structures. optB88-vdW is close kin to rev-vdW-DF2, so their agreement shows little, and RPBE has no dispersion, so it binds large fragments too weakly. A star marks what is adsorbed. Each fragment is alone in its cell on a clean face, where a film that grows is crowded and rough. Energies are electronic, with no zero-point energy unless they say so. The slab is Ti24Si48, with its lowest 36 atoms held, in a cell of 1.11 nm² by 25 Å, with a dipole correction. Its k-mesh is 2×2 shifted for structures and 3×3 shifted for energies, which are extrapolated from a Gaussian smearing of 0.2 eV. Each energy had a search for lower electronic states. rev-vdW-DF2's also tested for a magnet, and the other methods have spin only where it found one. Wavenumbers are with the slab held still, so by the reduced mass the stretch of a bond to one of its atoms is too low, by up to about half where that atom is much the lighter. Reactants and products are each at their lowest found, and apart, from runs that aren't among those timed here. Atoms count as bonded within 1.22 times the sum of their covalent radii plus 0.1 Å, and hollows of different stacking aren't told apart.", "search": "The learned potential PET-MAD began 18 scans and 40 guesses with the bonds half made, and refined the lowest, which it also tried at 24 other places. Another learned potential climbed from 32 copies of the lowest tops. DFT tried 3 of the lowest paths, and a lower one may exist. Moves between sites and conformers are taken to be faster than the step. One calculator jumped between all these structures, which is the likely cause of any warning on its trajectory's energy.", "known_errors": ["Against 15 barriers of small molecules on Ru, Rh, Ir and NiAl, derived from measurements (three are those of functionals that match molecular beams, one of them RPBE), the mean absolute error was 0.41 eV (46% of the mean size) in rev-vdW-DF2, 0.50 (55%) in r²SCAN+rVV10, 0.35 (39%) in optB88-vdW and 0.16 (18%) in RPBE. On average rev-vdW-DF2 put the 7 from the gas 0.56 eV (77%) too low, the 5 splittings on the surface 0.29 eV (31%) too low and the 3 recombinations 0.28 eV (22%) too high. In rev-vdW-DF2, 29 differences between them of over 0.2 eV (0.87 on average) were 58% off, and 86% had the right sign. So rev-vdW-DF2 missed our pass mark (0.2 eV and 25%, with differences under 50% off and 85% right in sign). RPBE met it. Trends between faces are barely tested. No measured case had a halogen, a precursor or a large ligand, or was on Mo or a silicide.", "A random 162 steps were searched again on PET-MAD alone, about three times as hard and from another seed. In rev-vdW-DF2 its top was over 0.1 eV lower (about 14% of a typical barrier) in 24, and that much higher in 11. Only 10 of the lower ones were converged saddles that lead to the products, and those were at most 0.5 eV lower.", "As a test of the program alone, VASP made r²SCAN+rVV10 single points on the same structures for 1099 steps of smaller fragments without spin. Its barriers differed from our DFT code's by a mean 0.004 eV (0.6% of their mean size), and by at most 0.03."], "outcome": "The top is a saddle that was converged on DFT's forces, with a negative curvature along its mode. DFT relaxations from its two sides gave the structures before and after it. Those could stop at 0.05 eV/Å, so either may be a shelf and no true minimum.", "top_above_the_reactants_eV": {"rev-vdW-DF2": 0.64, "r²SCAN+rVV10": 0.54, "optB88-vdW": 0.65, "RPBE": 0.52, "range": "0.13 eV, 22% of their mean size (0.11 eV without RPBE)"}, "reaction_energy_eV": {"rev-vdW-DF2": -0.54, "r²SCAN+rVV10": -0.67, "optB88-vdW": -0.52, "RPBE": -0.63, "range": "0.15 eV, 25% of their mean size (0.15 eV without RPBE)", "signs": "agree"}, "rates": {"about": "By transition-state theory, at kT/h over the highest in free energy of the top and the two sides, with no tunnelling, diffusion or count of equivalent paths. Where two fragments meet, a constant is per site, and is to be multiplied by both coverages. The adsorbate's atoms vibrate harmonically on a rigid slab, with imaginary modes and those under 50 cm⁻¹ raised to that, which understates the entropy of what is loosely bound.", "°C": [200, 300, 400], "forward": {"rev-vdW-DF2_zero_point_change_to_the_top_eV": -0.02, "rev-vdW-DF2_prefactor_over_the_top_at_300_°C_per_s": "2.5e+12", "log10_rate_constant_per_s": {"rev-vdW-DF2": [5.8, 7.0, 7.8], "r²SCAN+rVV10": [6.9, 7.8, 8.5], "optB88-vdW": [5.7, 6.9, 7.7], "RPBE": [7.1, 8.0, 8.7], "range": [1.4, 1.1, 1.0], "range_without_RPBE": [1.2, 0.9, 0.8]}}, "backward": {"rev-vdW-DF2_zero_point_change_to_the_top_eV": -0.01, "rev-vdW-DF2_prefactor_over_the_top_at_300_°C_per_s": "2.6e+12", "log10_rate_constant_per_s": {"rev-vdW-DF2": [0.0, 2.2, 3.7], "r²SCAN+rVV10": [-0.4, 1.9, 3.5], "optB88-vdW": [0.0, 2.2, 3.7], "RPBE": [0.2, 2.3, 3.8], "range": [0.6, 0.4, 0.3], "range_without_RPBE": [0.4, 0.3, 0.2]}}}, "in_rev-vdW-DF2": {"apart": {"SiF2I*": "Si to 2 Ti; F to 1 Ti; I to 1 Ti", "F*": "F to 1 Ti", "SiFI*": "F to 1 Ti; Si to 3 Si and 2 Ti; I to 1 Ti"}, "along_the_path": {"before": {"eV_against_the_top_on_the_structures_mesh": -0.09, "parting_F1–Si2_Å": 1.78, "bonded": "F to 1 Ti (×2); Si to 3 Si and 2 Ti"}, "top": {"eV_against_the_top_on_the_structures_mesh": 0.0, "parting_F1–Si2_Å": 2.15, "bonded": "F to 1 Ti (×2); Si to 3 Si and 2 Ti"}, "after": {"eV_against_the_top_on_the_structures_mesh": -0.37, "parting_F1–Si2_Å": 3.21, "bonded": "F to 1 Ti (×2); Si to 3 Si and 2 Ti"}}, "at_the_top": {"bonds_to_the_slab_Å": {"F1–Ti(s)": [1.93], "Si2–Si(s)": [2.4, 2.54, 2.57], "Si2–Ti(s)": [2.77, 2.87], "F3–Ti(s)": [2.18]}, "own_bonds_Å": {"F1–Si2": 2.15, "Si2–F3": 1.76, "Si2–I4": 2.52}, "bader_charge_e": -0.81, "bader_charges_e": {"F1": -0.75, "Si2": 1.2, "F3": -0.85, "I4": -0.41}, "work_function_eV": {"clean": 4.38, "with_it": 5.01}, "d_band_centre_of_the_bonded_atoms_when_clean_eV": 0.95, "largest_move_of_a_slab_atom_Å": 0.2, "wavenumbers_cm-1": "166i 31 45 85 140 170 204 246 257 348 462 513", "structure_Å": "F1 0.00 0.00 1.93; Si2 0.53 1.95 1.21; F3 2.15 2.04 1.92; I4 -0.70 2.78 3.24; Ti(s) -0.50 -0.36 0.09; Si(s) 1.62 0.75 -0.74; Si(s) -1.30 1.96 -0.60; Si(s) 0.51 3.97 -0.10; Ti(s) 3.04 2.75 0.06"}}, "run_times": ["a search for a fragment's poses with the learned potential PET-MAD (76 atoms): 418 s on 16 vCPUs (Intel Xeon).", "a search for a step's saddles with the learned potential PET-MAD (76 atoms): 498 s on 16 vCPUs (Intel Xeon).", "rev-vdW-DF2 search for a saddle and its ends in our DFT code, with the learned potential PET-MAD choosing the steps, 2 runs (76 atoms): 302 to 879 s each on 16 vCPUs (AMD EPYC, Intel Xeon).", "rev-vdW-DF2 relaxation of a slab in our DFT code (72 atoms): 31 s on 16 vCPUs (AMD EPYC).", "rev-vdW-DF2 single point on a slab in our DFT code, with a search for lower electronic states, 3 runs (72 to 76 atoms): 14 to 344 s each on 16 vCPUs (AMD EPYC).", "r²SCAN+rVV10 single point on a slab in our DFT code, with a search for lower electronic states, 2 runs (72 to 76 atoms): 104 to 235 s each on 16 vCPUs (AMD EPYC, Intel Xeon).", "optB88-vdW single point on a slab in our DFT code, with a search for lower electronic states, 2 runs (72 to 76 atoms): 31 to 34 s each on 16 vCPUs (AMD EPYC).", "RPBE single point on a slab in our DFT code, with a search for lower electronic states, 2 runs (72 to 76 atoms): 40 s each on 16 vCPUs (Intel Xeon).", "searches for saddles and their ends with a learned potential, and not DFT (76 atoms): 9 s on one shared H100.", "rev-vdW-DF2 force constants of an adsorbate by finite differences in our DFT code (76 atoms): 739 s on 16 vCPUs (Intel Xeon)."]}